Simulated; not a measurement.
{"formula": "C8H7N3", "space_group": "P2_1/c", "property": "Bader charges", "method": {"name": "r²SCAN+rVV10, with Bader's analysis of the density", "program": "our DFT code", "known_error": "In our tests on over 100 crystals, our DFT code's and VASP's mean charges of an element differed by 0.01 e in the median, and by about 0.3 e at most, in perchlorates, where our DFT code's match a calculation with all the electrons."}, "notes": ["Sites are numbered by element in the order of the structure's list, and are given only where an element's atoms differ by 0.05 e or more.", "A Bader charge is not an oxidation state: in a salt it's usually smaller, and in an alloy it also counts how the atoms share the space.", "Our own script averages the atoms' charges, and gives any maximum of the density on a bond between two like atoms of a non-metal or metalloid to those atoms.", "The remaining notes are on the crystal's structure and ground state.", "In a crystal of molecules, the gap in r²SCAN+rVV10 was typically 35 to 45% narrower than by G₀W₀ in our tests."], "structure": {"cell": {"a": 8.046, "b": 6.504, "c": 12.725, "beta": 99.36}, "sites": [["C", "4e", 0.0848, 0.2519, 0.1093], ["C", "4e", 0.1078, 0.1173, 0.1956], ["C", "4e", 0.1531, 0.2093, 0.0177], ["C", "4e", 0.2029, 0.5621, 0.6944], ["C", "4e", 0.2418, 0.0283, 0.0152], ["C", "4e", 0.2676, 0.604, 0.6024], ["C", "4e", 0.3211, 0.5716, 0.4306], ["C", "4e", 0.3656, 0.7227, 0.0689], ["H", "4e", 0.0122, 0.1088, 0.6135], ["H", "4e", 0.0493, 0.1535, 0.2644], ["H", "4e", 0.1369, 0.1845, 0.4511], ["H", "4e", 0.2245, 0.6646, 0.7625], ["H", "4e", 0.2725, 0.1371, 0.826], ["H", "4e", 0.3988, 0.5604, 0.2078], ["H", "4e", 0.4899, 0.0473, 0.6005], ["N", "4e", 0.3278, 0.5039, 0.3364], ["N", "4e", 0.3895, 0.7423, 0.9677], ["N", "4e", 0.4242, 0.5693, 0.1309]], "relaxed_in": "r²SCAN+rVV10", "starting_structure": "a measured one from the Crystallography Open Database"}, "values": {"mean_charges_e": {"C": 0.29, "H": 0.23, "N": -1.3}, "charges_of_unlike_sites_e": {"C1": -0.02, "C2": -0.04, "C3": 0.0, "C4": -0.03, "C5": -0.03, "C6": -0.03, "C7": 1.21, "C8": 1.24, "H1": 0.04, "H2": 0.04, "H3": 0.04, "H4": 0.1, "H5": 0.37, "H6": 0.52, "H7": 0.52, "N1": -1.27, "N2": -1.27, "N3": -1.37}, "mean_basin_volumes_Å3": {"C": 9.5, "H": 5.2, "N": 16.9}}, "ground_state": {"method": "r²SCAN+rVV10", "program": "our DFT code", "energy_above_hull_meV_per_atom": 169, "magnetic_order": "none"}, "notes_on_the_results": {"notes": ["The remaining notes are on the crystal's structure and ground state.", "Its volume ends 6% smaller than in the measured structure from which it began. The calculation leaves out thermal and zero-point expansion."]}, "run_times": {"this_property": ["Our DFT code, r²SCAN+rVV10 single point with Bader charges (72 atoms, 60 k-points): 60 s on 16 vCPUs (Intel Xeon)."]}}